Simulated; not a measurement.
{"formula": "Mg5Pd4Ga", "space_group": "P4/mmm", "property": "plasma frequency and Fermi velocity", "method": {"name": "r²SCAN", "program": "The DFT code and BoltzTraP2 26.3.1", "known_error": "In our tests on 28 metals, its plasma frequencies missed the measured ones by 13% in the median and were mostly too high, most of all in the magnets Fe and FeSn, at 1.7 and 2.6 times the measured."}, "notes": ["BoltzTraP2 interpolated the bands from 840 irreducible k-points. The sums over the Fermi surface are at 300 K, without spin–orbit coupling. The plasma frequency is Drude's, unscreened. All electrons are taken to have one mean free path λ, which isn't calculated. Correlations that make electrons heavier are left out."], "values": {"plasma_frequency_eV": 6.35, "rms_fermi_velocity_1e5_m_per_s": 9.04, "resistivity_times_mean_free_path_1e-16_ohm_m2": 11.7, "lowest_plasma_frequency_eV": 5.89, "highest_plasma_frequency_eV": 6.57, "resistivity_times_mean_free_path_along_best_axis_1e-16_ohm_m2": 10.5, "resistivity_times_mean_free_path_along_worst_axis_1e-16_ohm_m2": 15.3}, "structure": {"cell": {"a": 3.195, "c": 15.846}, "sites": [["Mg", "1a", 0, 0, 0], ["Mg", "2g", 0, 0, 0.1953], ["Mg", "2g", 0, 0, 0.3894], ["Pd", "2h", 0.5, 0.5, 0.0972], ["Pd", "2h", 0.5, 0.5, 0.2942], ["Ga", "1d", 0.5, 0.5, 0.5]], "relaxed_in": "r²SCAN", "starting_structure": "a calculated one from the Alexandria database"}, "ground_state": {"method": "r²SCAN", "program": "dft", "energy_above_hull_meV_per_atom": 35, "magnetic_order": "none"}, "notes_on_the_results": {"notes": ["The plasma frequency is 6.57 eV in the ab plane and 5.89 along c, with a root mean square of 6.35. On their own k-mesh, these sums have 0.31 states per eV and atom at the Fermi level.", "The resistivity times λ is 10.5 × 10⁻¹⁶ Ω m² in the ab plane and 15.3 along c, with a harmonic mean of 11.7."]}, "run_times": {"this_property": ["r²SCAN single point with band energies (10 atoms, 288 k-points, bands at 57 k-points): 19 s on 4 vCPUs (AMD EPYC).", "r²SCAN single point with band energies, 6 runs (10 atoms, 288 k-points): from 11 s (bands at 144 k-points) to 18 s (bands at 840 k-points) on 16 vCPUs (AMD EPYC), summing to 91 s.", "BoltzTraP2, band interpolation and Boltzmann transport, 4 runs (10 atoms, 7 bands): from 13 s (57 irreducible k-points) to 18 s (840 irreducible k-points) on 4 vCPUs (Intel Xeon), summing to 64 s.", "Together these used 30 vCPU-minutes."]}}